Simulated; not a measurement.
{"formula": "MgAgBi", "space_group": "F-43m", "property": "relaxed structure and formation energy", "method": {"name": "r²SCAN+rVV10", "program": "our DFT code", "known_error": "On compounds with a large volume per atom in our tests, it missed measured formation enthalpies by 0.06 eV per atom and volumes by 1.7% on average. Its competing phases and elements may have used any of our builds. Put on one zero, their energies agreed within 0.13 meV per atom in nine of ten, but about one magnetic run in fifty ended in another state."}, "notes": ["A learned potential took the relaxation's first steps, and DFT finished it. No distortion of lower symmetry was looked for, except any that an order of spins or orbitals brings, so the crystal may be unstable against one.", "The values with spin–orbit coupling rest on a further run, with no atom moved. All the others leave it out. In our tests on six compounds, our DFT code and VASP differed by 0.01 eV per atom on average in the coupling's effect on the formation energy.", "The hull is built from a list of measured and predicted phases of these elements, in the same method. Most of those were relaxed by a learned potential and then loosely by DFT, which in a few left the potential's cell as it was.", "In our tests the cohesive energies of 22 transition metals missed by 0.4 eV per atom on average, and a compound carries its elements' errors in proportion.", "Without spin–orbit coupling, which lowers free atoms of Tl, Pb, Bi and Po, the cohesive energy is too high.", "The states at the Fermi level are averaged over about 0.1 eV.", "The formation energy is relative to hcp Mg, fcc Ag and rhombohedral Bi."], "structure": {"cell": {"a": 6.642}, "sites": [["Mg", "4a", 0, 0, 0], ["Ag", "4c", 0.25, 0.25, 0.25], ["Bi", "4b", 0.5, 0.5, 0.5]], "relaxed_in": "r²SCAN+rVV10", "before_relaxation": {"source": "a calculated one, made by putting other elements into a structure from the Materials Project or the Crystallography Open Database and relaxing it with the learned potential PET-OMat", "space_group": "F-43m", "cell": {"a": 6.732}, "sites": [["Mg", "4a", 0, 0, 0], ["Ag", "4c", 0.25, 0.25, 0.25], ["Bi", "4b", 0.5, 0.5, 0.5]]}}, "values": {"formation_energy_eV_per_atom": -0.129, "energy_above_hull_meV_per_atom": 43, "cohesive_energy_eV_per_atom": 2.64, "band_gap_eV": 0.0, "states_at_fermi_level_per_eV_per_atom": 0.17, "unenhanced_sommerfeld_coefficient_mJ_per_K2_per_mol_of_atoms": 0.4, "density_g_per_cm3": 7.73, "volume_Å3_per_atom": 24.42, "magnetic_order": "none", "formation_energy_with_spin_orbit_eV_per_atom": -0.113, "band_gap_with_spin_orbit_eV": 0.0, "states_at_fermi_level_with_spin_orbit_per_eV_per_atom": 0.16, "dimensions_of_bonding": 3, "is_polar": false, "nearest_neighbours_Å": {"Ag–Bi": 2.88, "Mg–Ag": 2.88}, "neighbours": {"Mg": "4 Ag at 2.88 Å and 6 Bi at 3.32 Å", "Ag": "4 Bi at 2.88 Å and 4 Mg at 2.88 Å", "Bi": "4 Ag at 2.88 Å and 6 Mg at 3.32 Å"}, "lowest_mixture_of_other_formulas": [{"formula": "Mg3Bi2", "space_group": "P-3m1", "share_of_atoms": 0.556, "formation_energy_eV_per_atom": -0.31, "structure_is_from": "the Materials Project"}, {"formula": "Ag", "share_of_atoms": 0.333}, {"formula": "Bi", "share_of_atoms": 0.111}], "energy_above_that_mixture_meV_per_atom": 43}, "notes_on_the_results": {"notes": ["Learned potentials relaxed some other structures of this formula and put them higher, and DFT didn't calculate them, so one may still be lower. The nearest are in space groups P6_3mc and P6_3/mmc, and are estimated to lie about 55 and 155 meV per atom higher.", "The relaxed crystal is itself among the listed phases, one built by analogy with a form of MgAgSb.", "No lower state came from starting with parallel spins.", "Its electrons could fill whole bands, but these overlap the next by at least 1.20 eV."]}, "run_times": {"relaxation_and_ground_state": ["Our DFT code, r²SCAN+rVV10 single point, 4 runs (3 atoms): from 5 s (5×5×5 k-mesh, spin-polarised) to 12 s (432 k-points, spin-polarised, light settings) on 4 vCPUs, summing to 30 s.", "Our DFT code, r²SCAN+rVV10 relaxation, 2 runs (3 atoms, 4 steps): 6 s (8×8×8 k-mesh) and 14 s (14×14×14 k-mesh) on 4 vCPUs (AMD EPYC).", "Our DFT code, r²SCAN+rVV10 single point with band energies (3 atoms, 9×9×9 k-mesh, bands at 108 k-points): 5 s on 4 vCPUs (AMD EPYC 9R45).", "Our DFT code, r²SCAN+rVV10 single point with density of states (3 atoms, 12×12×12 k-mesh): 6 s on 4 vCPUs (Intel Xeon 6975P-C).", "Our DFT code, r²SCAN+rVV10+SOC single point with density of states (3 atoms, 12×12×12 k-mesh): 20 s on 4 vCPUs (Intel Xeon 6975P-C).", "Together these used 5.4 vCPU-minutes."]}}